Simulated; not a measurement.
{"formula": "Ba3Sr2Mg3", "space_group": "Immm", "property": "plasma frequency and Fermi velocity", "method": {"name": "r²SCAN", "program": "The DFT code and BoltzTraP2 26.3.1", "known_error": "In our tests on 28 metals, its plasma frequencies missed the measured ones by 13% in the median and were mostly too high, most of all in the magnets Fe and FeSn, at 1.7 and 2.6 times the measured."}, "notes": ["BoltzTraP2 interpolated the bands from 686 irreducible k-points. The sums over the Fermi surface are at 300 K, without spin–orbit coupling. The plasma frequency is Drude's, unscreened. All electrons are taken to have one mean free path λ, which isn't calculated. Correlations that make electrons heavier are left out.", "These are the figures of the magnetic order that is given, and can change much with that order."], "caution": "The crystal's structure or ground state is in some doubt; see the notes after the results.", "values": {"plasma_frequency_eV": 2.37, "rms_fermi_velocity_1e5_m_per_s": 3.96, "resistivity_times_mean_free_path_1e-16_ohm_m2": 37.2, "lowest_plasma_frequency_eV": 1.7, "highest_plasma_frequency_eV": 3.09, "resistivity_times_mean_free_path_along_best_axis_1e-16_ohm_m2": 23.8, "resistivity_times_mean_free_path_along_worst_axis_1e-16_ohm_m2": 64.7, "spin_polarisation_of_current_percent": 7}, "structure": {"cell": {"a": 4.369, "b": 6.423, "c": 26.222}, "sites": [["Ba", "2a", 0, 0, 0], ["Ba", "4j", 0.5, 0, 0.3814], ["Sr", "4i", 0, 0, 0.2277], ["Mg", "2c", 0.5, 0.5, 0], ["Mg", "4j", 0.5, 0, 0.1174]], "relaxed_in": "r²SCAN", "starting_structure": "a calculated one from the Alexandria database"}, "ground_state": {"method": "r²SCAN", "program": "dft", "energy_above_hull_meV_per_atom": 42, "magnetic_order": "ferrimagnetic"}, "notes_on_the_results": {"notes": ["The plasma frequency is 3.09 eV along a, 2.10 along b and 1.70 along c, with a root mean square of 2.37.", "The resistivity times λ is 23.8 × 10⁻¹⁶ Ω m² along a, 43.1 along b and 64.7 along c, with a harmonic mean of 37.2.", "The mean plasma frequency is 1.73 eV for the majority spin and 1.61 eV for the minority spin, which add in squares. In these sums the two spins have 0.35 and 0.28 states per eV and atom, with root-mean-square velocities of 3.89 and 4.06 × 10⁵ m/s. With one relaxation time, the current's spin polarisation is 7%, in favour of the majority spin.", "The remaining notes are on the crystal's structure and ground state.", "DFT often gives a metal weak moments that the real one lacks, so this one's may not be real."]}, "run_times": {"this_property": ["r²SCAN single point with band energies, 7 runs (8 atoms, 336 k-points, spin-polarised): from 33 s (bands at 47 k-points) to 66 s (bands at 686 k-points) on 16 vCPUs (AMD EPYC), summing to 5.9 min.", "BoltzTraP2, band interpolation and Boltzmann transport, 4 runs (8 atoms): from 5 s (15 bands, 47 irreducible k-points) to 7 s (15 bands, 278 irreducible k-points) on 4 vCPUs, summing to 24 s.", "Together these used 96 vCPU-minutes."]}}